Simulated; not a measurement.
{"series": "Al(N(CH3)2)Cl* → AlCl* + N(CH3)2*, on the clean faces of conductors", "what_changes": "the face", "about": "These values are gathered from the members' own records, and the series may have further members that aren't given here. A pair of members is compared in the methods that have both. The methods disagree on it if two put it in opposite orders, each by more than any stated margin, and it's otherwise too close to tell if one is within that margin. Signs are counted likewise. A percentage is null where the mean size is within the margin. Agreement between methods doesn't show that they're right.", "quantities": [{"quantity": "the reaction's energy, in eV", "methods_and_checks": ["Plane-wave PAW DFT. rev-vdW-DF2 made the structures and vibrations, from starts that learned potentials proposed, and r²SCAN+rVV10, optB88-vdW and RPBE are single points on those structures. optB88-vdW is close kin to rev-vdW-DF2, so their agreement shows little, and RPBE has no dispersion, so it binds large fragments too weakly. A star marks what is adsorbed. Each fragment is alone in its cell on a clean face, where a film that grows is crowded and rough. Energies are electronic, with no zero-point energy unless they say so. Against 9 binding energies of H, O and small molecules on Ru, Rh and Ir, derived from measurements, the mean absolute error was 0.33 eV (29% of the mean size) in rev-vdW-DF2, 0.49 (43%) in r²SCAN+rVV10, 0.33 (29%) in optB88-vdW and 0.29 (25%) in RPBE. In rev-vdW-DF2, all of them were too strong. RPBE's error is mostly that of NH₃ and two alkanes, which it binds too weakly or not at all. In rev-vdW-DF2, 7 differences between them of over 0.2 eV (0.61 on average) were 25% off, and 100% had the right sign. So rev-vdW-DF2 missed our pass mark (0.2 eV and 25%, with differences under 50% off and 85% right in sign). Trends between faces are barely tested. No measured case had a halogen, a precursor or a large ligand, or was on Mo or a compound. In all 26 whole reactions that were checked against tabulated enthalpies (of metal halides, carbonyls and RuO₄), all four methods put the way from the gaseous precursor to the film too far uphill, by a mean 1.6 to 1.9 eV a molecule (47% to 57% of the mean size). Their spread doesn't show this error, and how it's shared among the steps is unknown."], "members": [{"member": "Al₃Sc(111)", "rev-vdW-DF2": 0.37, "r²SCAN+rVV10": 0.31, "optB88-vdW": 0.4, "RPBE": 0.3}, {"member": "Al₃Ta(110)", "rev-vdW-DF2": 0.66, "r²SCAN+rVV10": 0.79, "optB88-vdW": 0.66, "RPBE": 0.6}, {"member": "Al₃Ti(110)", "rev-vdW-DF2": 0.44, "r²SCAN+rVV10": 0.47, "optB88-vdW": 0.46, "RPBE": 0.37}, {"member": "CoAl(110)", "rev-vdW-DF2": 0.18, "r²SCAN+rVV10": -0.02, "optB88-vdW": 0.28, "RPBE": 0.33}, {"member": "D0₂₃-ZrAl₃(110)", "rev-vdW-DF2": 0.17, "r²SCAN+rVV10": 0.11, "optB88-vdW": 0.21, "RPBE": 0.06}, {"member": "IrAl(110)", "rev-vdW-DF2": 0.51, "r²SCAN+rVV10": 0.43, "optB88-vdW": 0.61, "RPBE": 0.59}, {"member": "NiAl(100)", "rev-vdW-DF2": -0.14, "r²SCAN+rVV10": -0.13, "optB88-vdW": -0.14, "RPBE": -0.3}, {"member": "NiAl(110)", "rev-vdW-DF2": 0.89, "r²SCAN+rVV10": 0.95, "optB88-vdW": 0.9, "RPBE": 0.88}, {"member": "Ni₂Al₃(10-11)", "rev-vdW-DF2": -0.18, "r²SCAN+rVV10": -0.1, "optB88-vdW": -0.17, "RPBE": -0.45}, {"member": "RhAl(110)", "rev-vdW-DF2": 0.48, "r²SCAN+rVV10": 0.41, "optB88-vdW": 0.56, "RPBE": 0.56}, {"member": "RuAl(100)", "rev-vdW-DF2": 0.72, "r²SCAN+rVV10": 1.16, "optB88-vdW": 0.72, "RPBE": 0.68}, {"member": "RuAl(110)", "rev-vdW-DF2": 0.28, "r²SCAN+rVV10": 0.29, "optB88-vdW": 0.33, "RPBE": 0.4}, {"member": "γ-TiAl(110)", "rev-vdW-DF2": 0.41, "r²SCAN+rVV10": 0.47, "optB88-vdW": 0.43, "RPBE": 0.41}, {"member": "η₂-CuAl(001)", "rev-vdW-DF2": 0.59, "r²SCAN+rVV10": 0.83, "optB88-vdW": 0.57, "RPBE": 0.64}, {"member": "θ-CuAl₂(001)", "rev-vdW-DF2": 0.72, "r²SCAN+rVV10": 0.71, "optB88-vdW": 0.85, "RPBE": 0.79}, {"member": "θ-CuAl₂(101)", "rev-vdW-DF2": 0.24, "r²SCAN+rVV10": 0.18, "optB88-vdW": 0.29, "RPBE": 0.1}], "agreement": {"margin": 0.05, "all methods but RPBE": {"on_each_member's_sign": {"agree": 15, "disagree": 0, "too_close_to_tell": 1}, "on_each_pair's_order": {"agree": 98, "disagree": 7, "too_close_to_tell": 15}}, "all methods": {"on_each_member's_sign": {"agree": 15, "disagree": 0, "too_close_to_tell": 1}, "on_each_pair's_order": {"agree": 91, "disagree": 9, "too_close_to_tell": 20}}, "r²SCAN+rVV10 against rev-vdW-DF2": {"on_each_member's_sign": {"agree": 15, "disagree": 0, "too_close_to_tell": 1}, "on_each_pair's_order": {"agree": 104, "disagree": 4, "too_close_to_tell": 12}, "mean_difference": 0.0325, "mean_absolute_difference_as_percent_of_the_mean_size": 22.9, "mean_absolute_difference_in_changes_between_members_as_percent_of_their_mean_size": 45.2}, "optB88-vdW against rev-vdW-DF2": {"on_each_member's_sign": {"agree": 16, "disagree": 0}, "on_each_pair's_order": {"agree": 106, "disagree": 0, "too_close_to_tell": 14}, "mean_difference": 0.0388, "mean_absolute_difference_as_percent_of_the_mean_size": 9.5, "mean_absolute_difference_in_changes_between_members_as_percent_of_their_mean_size": 14.2}, "RPBE against rev-vdW-DF2": {"on_each_member's_sign": {"agree": 16, "disagree": 0}, "on_each_pair's_order": {"agree": 100, "disagree": 2, "too_close_to_tell": 18}, "mean_difference": -0.0237, "mean_absolute_difference_as_percent_of_the_mean_size": 21.2, "mean_absolute_difference_in_changes_between_members_as_percent_of_their_mean_size": 38.2}}}, {"quantity": "the barrier, as the rise from the reactants to the highest of them, the top and the products, in eV", "methods_and_checks": ["Plane-wave PAW DFT. rev-vdW-DF2 made the structures and vibrations, from starts that learned potentials proposed, and r²SCAN+rVV10, optB88-vdW and RPBE are single points on those structures. optB88-vdW is close kin to rev-vdW-DF2, so their agreement shows little, and RPBE has no dispersion, so it binds large fragments too weakly. A star marks what is adsorbed. Each fragment is alone in its cell on a clean face, where a film that grows is crowded and rough. Energies are electronic, with no zero-point energy unless they say so. Against 15 barriers of small molecules on Ru, Rh, Ir and NiAl, derived from measurements (three are those of functionals that match molecular beams, one of them RPBE), the mean absolute error was 0.41 eV (46% of the mean size) in rev-vdW-DF2, 0.50 (55%) in r²SCAN+rVV10, 0.35 (39%) in optB88-vdW and 0.16 (18%) in RPBE. On average rev-vdW-DF2 put the 7 from the gas 0.56 eV (77%) too low, the 5 splittings on the surface 0.29 eV (31%) too low and the 3 recombinations 0.28 eV (22%) too high. In rev-vdW-DF2, 29 differences between them of over 0.2 eV (0.87 on average) were 58% off, and 86% had the right sign. So rev-vdW-DF2 missed our pass mark (0.2 eV and 25%, with differences under 50% off and 85% right in sign). RPBE met it. Trends between faces are barely tested. No measured case had a halogen, a precursor or a large ligand, or was on Mo or a silicide. In all 26 whole reactions that were checked against tabulated enthalpies (of metal halides, carbonyls and RuO₄), all four methods put the way from the gaseous precursor to the film too far uphill, by a mean 1.6 to 1.9 eV a molecule (47% to 57% of the mean size). Their spread doesn't show this error, and how it's shared among the steps is unknown."], "members": [{"member": "Al₃Sc(111)", "rev-vdW-DF2": 0.69, "r²SCAN+rVV10": 0.74, "optB88-vdW": 0.7, "RPBE": 0.58}, {"member": "Al₃Ta(110)", "rev-vdW-DF2": 1.13, "r²SCAN+rVV10": 1.24, "optB88-vdW": 1.13, "RPBE": 1.07}, {"member": "Al₃Ti(110)", "rev-vdW-DF2": 0.97, "r²SCAN+rVV10": 1.05, "optB88-vdW": 0.98, "RPBE": 0.91}, {"member": "CoAl(110)", "rev-vdW-DF2": 0.56, "r²SCAN+rVV10": 0.4, "optB88-vdW": 0.63, "RPBE": 0.73}, {"member": "D0₂₃-ZrAl₃(110)", "rev-vdW-DF2": 0.9, "r²SCAN+rVV10": 0.98, "optB88-vdW": 0.91, "RPBE": 0.78}, {"member": "IrAl(110)", "rev-vdW-DF2": 0.83, "r²SCAN+rVV10": 0.77, "optB88-vdW": 0.91, "RPBE": 0.94}, {"member": "NiAl(100)", "rev-vdW-DF2": 0.85, "r²SCAN+rVV10": 1.02, "optB88-vdW": 0.81, "RPBE": 0.78}, {"member": "NiAl(110)", "rev-vdW-DF2": 1.05, "r²SCAN+rVV10": 1.13, "optB88-vdW": 1.05, "RPBE": 0.98}, {"member": "Ni₂Al₃(10-11)", "rev-vdW-DF2": 0.81, "r²SCAN+rVV10": 0.92, "optB88-vdW": 0.79, "RPBE": 0.77}, {"member": "RhAl(110)", "rev-vdW-DF2": 0.7, "r²SCAN+rVV10": 0.65, "optB88-vdW": 0.76, "RPBE": 0.82}, {"member": "RuAl(100)", "rev-vdW-DF2": 1.05, "r²SCAN+rVV10": 1.39, "optB88-vdW": 1.06, "RPBE": 1.07}, {"member": "RuAl(110)", "rev-vdW-DF2": 0.48, "r²SCAN+rVV10": 0.46, "optB88-vdW": 0.51, "RPBE": 0.67}, {"member": "γ-TiAl(110)", "rev-vdW-DF2": 0.91, "r²SCAN+rVV10": 1.0, "optB88-vdW": 0.9, "RPBE": 0.85}, {"member": "η₂-CuAl(001)", "rev-vdW-DF2": 1.29, "r²SCAN+rVV10": 1.59, "optB88-vdW": 1.22, "RPBE": 1.09}, {"member": "θ-CuAl₂(001)", "note": "The top moves an atom of the slab by 0.83 Å, so it doesn't simply lie on the face as that was cut. The minimum just after the top lies 0.25 eV below the products apart, so the way back from there is that much higher.", "rev-vdW-DF2": 1.06, "r²SCAN+rVV10": 1.26, "optB88-vdW": 1.05, "RPBE": 0.92}, {"member": "θ-CuAl₂(101)", "rev-vdW-DF2": 0.71, "r²SCAN+rVV10": 0.9, "optB88-vdW": 0.73, "RPBE": 0.53}], "agreement": {"margin": 0.05, "all methods but RPBE": {"on_each_member's_sign": {"agree": 16, "disagree": 0}, "on_each_pair's_order": {"agree": 96, "disagree": 6, "too_close_to_tell": 18}}, "all methods": {"on_each_member's_sign": {"agree": 16, "disagree": 0}, "on_each_pair's_order": {"agree": 80, "disagree": 14, "too_close_to_tell": 26}}, "r²SCAN+rVV10 against rev-vdW-DF2": {"on_each_member's_sign": {"agree": 16, "disagree": 0}, "on_each_pair's_order": {"agree": 100, "disagree": 3, "too_close_to_tell": 17}, "mean_difference": 0.0944, "mean_absolute_difference_as_percent_of_the_mean_size": 14.9, "mean_absolute_difference_in_changes_between_members_as_percent_of_their_mean_size": 59.2}, "optB88-vdW against rev-vdW-DF2": {"on_each_member's_sign": {"agree": 16, "disagree": 0}, "on_each_pair's_order": {"agree": 105, "disagree": 0, "too_close_to_tell": 15}, "mean_difference": 0.00938, "mean_absolute_difference_as_percent_of_the_mean_size": 3.2, "mean_absolute_difference_in_changes_between_members_as_percent_of_their_mean_size": 17.2}, "RPBE against rev-vdW-DF2": {"on_each_member's_sign": {"agree": 16, "disagree": 0}, "on_each_pair's_order": {"agree": 88, "disagree": 6, "too_close_to_tell": 26}, "mean_difference": -0.0312, "mean_absolute_difference_as_percent_of_the_mean_size": 12.3, "mean_absolute_difference_in_changes_between_members_as_percent_of_their_mean_size": 54.3}}}]}